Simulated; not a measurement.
{"formula": "C9H15ClN2O3", "space_group": "P2_1", "property": "relaxed structure and formation energy", "method": {"name": "r²SCAN+rVV10", "program": "dft", "known_error": "On molecular and organic crystals with hydrogen in our tests, none with a Hubbard U, it put 14 formation energies 0.1 eV per atom below their measured enthalpies, and made volumes 5% too small, on average. Its competing phases and elements may have used any of our builds. Put on one zero, their energies agreed within 0.13 meV per atom in nine of ten, but about one magnetic run in fifty ended in another state."}, "notes": ["The hull is built from a list of measured and predicted phases of these elements, in the same method. Most of those were relaxed by a learned potential and then loosely by DFT, which in a few left the potential's cell as it was.", "The formation energy leaves out zero-point energy, which matters with so much hydrogen, and in our tests those of compounds rich in N–H bonds lay 0.06 to 0.19 eV per atom below their measured enthalpies.", "The cohesive energy is relative to free atoms, and not to free molecules.", "An organic compound can lie far above the hull and still keep, since its bonds change only over high barriers.", "The groups are judged by their atoms' distances, and leave out bonds to metals.", "A label such as C1 counts that element's sites, in the structure's order.", "The formation energy is relative to graphite, H₂ molecules, O₂ molecules, N₂ molecules and Cl₂ molecules.", "Our list of phases has no other structure of this formula, so none was compared.", "In a crystal of molecules, the gap in r²SCAN+rVV10 was typically 35 to 45% narrower than by G₀W₀ in our tests."], "structure": {"cell": {"a": 7.298, "b": 5.874, "c": 13.477, "beta": 105.06}, "sites": [["C", "2a", 0.0108, 0, 0.2288], ["C", "2a", 0.108, 0.5873, 0.7002], ["C", "2a", 0.1095, 0.4461, 0.8772], ["C", "2a", 0.1304, 0.6052, 0.9563], ["C", "2a", 0.2059, 0.2391, 0.8989], ["C", "2a", 0.2265, 0.3949, 0.6717], ["C", "2a", 0.2448, 0.5607, 0.054], ["C", "2a", 0.321, 0.1922, 0.996], ["C", "2a", 0.3409, 0.3542, 0.0735], ["H", "2a", 0.0622, 0.7392, 0.5567], ["H", "2a", 0.0892, 0.8495, 0.2649], ["H", "2a", 0.0555, 0.7665, 0.942], ["H", "2a", 0.1027, 0.0408, 0.4385], ["H", "2a", 0.1102, 0.2943, 0.3839], ["H", "2a", 0.1142, 0.1321, 0.2245], ["H", "2a", 0.1978, 0.7291, 0.7361], ["H", "2a", 0.1901, 0.1114, 0.8389], ["H", "2a", 0.2599, 0.6858, 0.1148], ["H", "2a", 0.2949, 0.7218, 0.4626], ["H", "2a", 0.3768, 0.8892, 0.5534], ["H", "2a", 0.3954, 0.0314, 0.0128], ["H", "2a", 0.4247, 0.396, 0.2212], ["H", "2a", 0.4707, 0.532, 0.763], ["H", "2a", 0.4958, 0.2798, 0.6966], ["O", "2a", 0.1464, 0.2439, 0.6127], ["O", "2a", 0.2586, 0.8316, 0.5086], ["O", "2a", 0.4593, 0.3052, 0.1674], ["N", "2a", 0.0189, 0.1712, 0.3977], ["N", "2a", 0.4124, 0.403, 0.7149], ["Cl", "2a", 0.3413, 0.4893, 0.3506]], "relaxed_in": "r²SCAN+rVV10", "before_relaxation": {"source": "a measured one from the Crystallography Open Database", "space_group": "P2_1", "cell": {"a": 7.367, "b": 6.02, "c": 13.689, "beta": 105.55}, "sites": [["C", "2a", 0.0016, 0, 0.2309], ["C", "2a", 0.1153, 0.5895, 0.6998], ["C", "2a", 0.1174, 0.446, 0.8753], ["C", "2a", 0.1339, 0.5995, 0.9532], ["C", "2a", 0.2114, 0.2444, 0.8978], ["C", "2a", 0.2308, 0.4045, 0.669], ["C", "2a", 0.2414, 0.5528, 0.0516], ["C", "2a", 0.3198, 0.1962, 0.9954], ["C", "2a", 0.3332, 0.3506, 0.0715], ["H", "2a", 0.0515, 0.7344, 0.5655], ["H", "2a", 0.0675, 0.8669, 0.261], ["H", "2a", 0.0723, 0.7354, 0.9395], ["H", "2a", 0.0842, 0.063, 0.4289], ["H", "2a", 0.0906, 0.2773, 0.381], ["H", "2a", 0.0955, 0.1098, 0.2265], ["H", "2a", 0.1987, 0.7089, 0.7342], ["H", "2a", 0.2015, 0.1398, 0.8466], ["H", "2a", 0.2512, 0.6563, 0.1031], ["H", "2a", 0.304, 0.7584, 0.471], ["H", "2a", 0.362, 0.8894, 0.5496], ["H", "2a", 0.3827, 0.0611, 0.0093], ["H", "2a", 0.4406, 0.4003, 0.206], ["H", "2a", 0.4631, 0.5066, 0.7569], ["H", "2a", 0.4855, 0.3025, 0.6998], ["O", "2a", 0.1515, 0.2656, 0.607], ["O", "2a", 0.2644, 0.8392, 0.5099], ["O", "2a", 0.4428, 0.2975, 0.167], ["N", "2a", 0.0152, 0.1747, 0.3958], ["N", "2a", 0.4148, 0.4046, 0.7138], ["Cl", "2a", 0.3286, 0.4973, 0.3472]]}}, "values": {"formation_energy_eV_per_atom": -0.412, "energy_above_hull_meV_per_atom": 122, "cohesive_energy_eV_per_atom": 4.54, "band_gap_eV": 3.82, "gap_is_direct": true, "least_direct_gap_eV": 3.82, "density_g_per_cm3": 1.4, "volume_Å3_per_atom": 9.3, "magnetic_order": "none", "covalent_groups_of_non_metals_per_formula_unit": {"C9H13N2O2": 1, "H2O": 1}, "dimensions_of_bonding": 0, "is_polar": true, "nearest_neighbours_Å": {"H–O": 0.98, "H–N": 1.02, "C–H": 1.08, "C–O": 1.23, "C–C": 1.39, "H–Cl": 2.07}, "neighbours": {"C1": "2 H at 1.09 and 1.10 Å (108° apart) and 2 C at 1.50 and 1.54 Å (C–C–C 112°)", "C2": "1 H at 1.09 Å, 1 N at 1.49 Å and 2 C at 1.53 and 1.54 Å", "C3": "3 C (2 at 1.40 and 1 at 1.50 Å)", "C4, C5, C7 and C8": "1 H at 1.08 to 1.09 Å and 2 C at 1.39 to 1.40 Å (C–C–C 119 to 121°)", "C6": "1 O at 1.23 Å, 1 N at 1.33 Å (O–C–N 125°) and 1 C at 1.53 Å", "C9": "1 O at 1.37 Å and 2 C at 1.39 Å", "H1, H4 and H14": "1 N at 1.02 to 1.04 Å, facing 1 O at 1.77 to 1.86 Å (N–H···O 163 to 176°)", "H2, H3, H6, H7, H8, H9 and H12": "1 C at 1.08 to 1.10 Å", "H5": "1 N at 1.03 Å, facing 1 Cl at 2.18 Å (N–H···Cl 167°)", "H10, H11 and H13": "1 O at 0.98 Å, facing 1 Cl at 2.07 to 2.21 Å (O–H···Cl 163 to 174°)", "H15": "1 N at 1.02 Å, facing 1 Cl at 2.26 Å (N–H···Cl 175°)", "O1": "1 C at 1.23 Å", "O2": "2 H at 0.98 Å (106° apart)", "O3": "1 H at 0.98 Å and 1 C at 1.37 Å", "N1": "3 H (1 at 1.03 and 2 at 1.04 Å) and 1 C at 1.49 Å", "N2": "2 H at 1.02 Å (120° apart) and 1 C at 1.33 Å", "Cl": "1 H at 2.07 Å"}, "lowest_mixture_of_other_formulas": [{"formula": "C", "share_of_atoms": 0.283}, {"formula": "NH3·H2O", "space_group": "Pbca", "share_of_atoms": 0.233, "formation_energy_eV_per_atom": -0.675}, {"formula": "H2O", "space_group": "R-3", "share_of_atoms": 0.2, "formation_energy_eV_per_atom": -1.067, "structure_is_from": "the Materials Project"}, {"formula": "NH4Cl", "space_group": "P-43m", "share_of_atoms": 0.2, "formation_energy_eV_per_atom": -0.706, "structure_is_from": "the Materials Project"}, {"formula": "CH4", "space_group": "I-43m", "share_of_atoms": 0.083, "formation_energy_eV_per_atom": -0.258, "structure_is_from": "the Materials Project"}], "energy_above_that_mixture_meV_per_atom": 122}, "measured": ["Measured at an unlisted temperature: a = 7.367 Å, b = 6.020 Å, c = 13.689 Å and β = 105.55° (Kolev et al., Acta Crystallographica E, 2005; COD 2200012). The relaxed volume is 4.6% smaller. In the measured cell, the relaxed fractional coordinates put every atom but H within 0.15 Å of its measured place, and every H within 0.27 Å. A measured place of H is often rough, above all where it was found with X-rays, which hardly see H and put it too near the atom that it is bonded to."], "notes_on_the_results": {"notes": ["DFT reaches this structure both by itself and after a learned potential has taken the relaxation's first steps. No distortion of lower symmetry was looked for, except any that an order of spins or orbitals brings, so the crystal may be unstable against one.", "The strongest bonds, judged by their lengths, form separate C₉H₁₃O₂N₂ and H₂O groups and single Cl atoms, and the shortest contact between those is H–O at 1.77 Å. Between atoms other than H it is O–N at 2.81 Å.", "No moments survive from a start with parallel spins.", "The band gap is direct, at the zone-boundary point k = (0.5, 0, −0.5). Here k is in the reciprocal axes of the conventional cell."]}, "run_times": {"relaxation_and_ground_state": ["The learned potential PET-MAD, first guess at the structure, which DFT may not use (60 atoms): 32 s on 4 vCPUs (AMD EPYC).", "r²SCAN+rVV10 single point, 2 runs (60 atoms, 18 k-points, spin-polarised): 16 to 21 s each on 16 vCPUs (Intel Xeon).", "r²SCAN+rVV10 relaxation, 3 runs (60 atoms): from 15 s (80 k-points, 2 steps) to 68 s (18 k-points, 14 steps) on 16 vCPUs, summing to 2.0 min.", "r²SCAN+rVV10 single point with band energies, 2 runs (60 atoms, 18 k-points): 17 s (bands at 11 k-points) and 43 s (bands at 56 k-points) on 16 vCPUs (Intel Xeon).", "Together these used 60 vCPU-minutes."]}}